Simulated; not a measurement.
{"formula": "Sc2CoAl8", "space_group": "P4/mmm", "property": "surface energy and work function", "of": {"face": "(1 0 0)", "terminations": ["Sc2CoAl3, with 5 Al at 2.05 Å beneath it as cut", "5 Al, with Sc2CoAl3 at 2.05 Å beneath it as cut"]}, "method": {"name": "r²SCAN on a slab", "program": "dft", "known_error": "In our r²SCAN tests, work functions were 0.2 eV too low on average and up to 0.7 (37 faces of 16 crystals), and five elements' mean surface energies within 21% of measurement; compounds' are untested."}, "notes": ["The slab has no spin, so any moment that Co would take up at the face is left out.", "The surface stress is rough: in our test on one face of a metal, it went from 0.8 to 1.9 N/m with the mesh and the thickness.", "The cut breaks 22.8 Al–Al (2.87 to 2.90 Å), 18.2 Sc–Al (2.88 to 2.90 Å) and 4.6 Co–Al (2.42 Å) bonds per nm², for the two new faces together.", "The slab's two sides differ, so its energy and stress are their means, and any pair of numbers is in the order of the terminations.", "The slab is bare and stoichiometric. A learned potential (PET-OMat) chose its cut and starting positions, from which r²SCAN relaxed it, with its middle held. A reconstruction may have been missed, and no other thickness was tried."], "values": {"mean_surface_energy_J_per_m2": 1.64, "work_function_eV": [4.1, 4.51], "mean_tensile_surface_stress_averaged_over_directions_N_per_m": 1.6, "outer_atoms_move_out_from_slab_middle_A": [{"Sc": 0.02, "Co": -0.08, "Al": {"least": -0.1, "greatest": 0.02}}, {"Al": 0.02}]}, "structure": {"cell": {"a": 4.094, "c": 10.736}, "sites": [["Sc", "2g", 0, 0, 0.3089], ["Co", "1a", 0, 0, 0], ["Al", "2e", 0, 0.5, 0.5], ["Al", "2h", 0.5, 0.5, 0.3081], ["Al", "4i", 0, 0.5, 0.1205]], "relaxed_in": "r²SCAN", "starting_structure": "a calculated one from the Alexandria database", "slab": {"atoms": 33, "thickness_A": 12.3, "surface_cell": {"a": 4.09, "b": 10.74, "gamma": 90.0}}}, "ground_state": {"method": "r²SCAN", "program": "dft", "energy_above_hull_meV_per_atom": 0, "magnetic_order": "none"}, "run_times": {"this_property": ["The learned potential PET-OMat, first guess at the structure, which DFT may not use (11 atoms): 9 s on 4 vCPUs (Intel Xeon).", "The learned potential PET-OMat, screening and relaxations of candidate slabs, 3 runs (at most 112 atoms): from 21 s (1 face) to 2.5 min (13 faces) on 16 vCPUs, summing to 3.2 min.", "r²SCAN relaxation in a fixed cell (55 atoms, 21 k-points, cell with vacuum, 5 steps): 62 s on 16 vCPUs (AMD EPYC).", "r²SCAN relaxation in a fixed cell, 2 runs (11 atoms, 81 k-points, cell with vacuum, 4 steps): 14 to 32 s each on 4 vCPUs (Intel Xeon).", "r²SCAN single point, 6 runs: from 12 s (11 atoms, 196 k-points, cell with vacuum) to 2.1 min (55 atoms, 40 k-points, cell with vacuum) on 4 vCPUs, summing to 5.2 min.", "r²SCAN relaxation in a fixed cell (33 atoms, 36 k-points, cell with vacuum, 4 steps): 28 s on 16 vCPUs (AMD EPYC).", "r²SCAN single point (33 atoms, 84 k-points, cell with vacuum): 36 s on 16 vCPUs (AMD EPYC).", "Together these used 1.8 vCPU-hours.", "These runs were for 4 cuts of its faces together."]}}